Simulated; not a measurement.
{"step": "H in the O vacancy → the vacancy + H on a nearby anion, in a cell of charge +1", "site": "a vacancy of O", "place": "2.1 Å into the amorphous HfO₂ from interface 1, monolayer MoS₂ under amorphous HfO₂", "stack": "amorphous HfO₂ on monolayer MoS₂", "series": ["the reactions of one O vacancy (at O124, a vacancy of O) in a stack of amorphous HfO₂ on monolayer MoS₂, by the reagent", "the step H in the O vacancy → the vacancy + H on a nearby anion, in a cell of charge +1, at the O vacancy of amorphous HfO₂ in a stack of amorphous HfO₂ on monolayer MoS₂, by its depth at interface 1, monolayer MoS₂ under amorphous HfO₂", "H in the O vacancy → the vacancy + H on a nearby anion, in a cell of charge +1, at the vacancy that O124 leaves in a stack of amorphous HfO₂ on monolayer MoS₂, and in stacks of the same bonding, by the sheet's metal"], "model": "The clean cell has 198 atoms and is 12.7 × 11.0 Å in the plane. It repeats 6 Å of monolayer MoS₂ and 13 Å of amorphous HfO₂, with no vacuum. The periodic stack alternates unstrained monolayer MoS₂ with amorphous HfO₂, whose outermost O atoms are 11 Å apart, across van der Waals gaps. One S atom has a weak bond of 2.9 Å to an exposed Hf. The oxide's faces have 2.9 hydroxyl groups per nm². The oxide was melted and quenched alone, between flat walls, on the learned potential NEP89, and then annealed on the learned potential PET-MAD, while a restraint kept the film from polarising along the normal. This one was chosen from 8 that r²SCAN+rVV10 relaxed, by their energies, gaps, built-in fields and odd coordinations. r²SCAN+rVV10 aged it by keeping whichever of 252 local disturbances lowered it without ordering the glass further, and relaxed its atoms and its period. It is one model of many possible local structures.", "method": "Plane-wave PAW DFT in our DFT code, with waves that fade out about a cutoff of 510 eV and end at 561, the one k-point (¼, ¼, ¼) and 0.01 eV of Gaussian smearing. A model of springs sketched routes for this step, with its possible partners and the sides from which they meet. A learned potential followed those, and proposed 4 routes. The meta-GGA r²SCAN took a single point at each one's top, and relaxed the ends of the lowest 2, with all atoms free in a fixed lattice. It ran a climbing-image nudged elastic band of five inner images on 1 of them. The screened hybrid HSE06 then relaxed that route's ends and band again. The values in the double range-separated hybrid HISS are single points on HSE06's structures. In this stack r²SCAN has rVV10 and HSE06 has D3(BJ), and the others have no dispersion. A charge's periodic images are removed by this study's own solution of Komsa and Pasquarello's model for layered dielectrics. A band edge is the bulk's in the same functional, lined up by the potential in its layer. In the model that corrects for periodic images, the sheet has its bulk crystal's permittivities over one layer's spacing, and a further 0.6 Å of vacuum, with smoothed edges, parts it from the insulator on each side. That width was fitted to the far atoms' potentials in 58 charged states of such stacks with glasses, and in five with h-BN. Every functional's start, top and end were solved with a search for lower electronic states. This is one step at one site of one model, and another mechanism can be lower. The energies have no vibrations, tunnelling or temperature.", "known_errors": "Against 10 measured activation energies of H₂'s reaction with dangling bonds and of the H's loss, with zero-point terms, HSE06 was 0.35 eV off on average (16% of their size). That missed our marks, but beat predicting no change between like cases. The others' mean misses were: HISS 0.36 eV (17%), r²SCAN 0.39 eV (18%). At the Si and Ge of a channel, its barriers counted from H₂ in the gas were on average 0.33 eV too low (21%), and its energies to free an H atom 0.48 eV too high (18%). Some of the measured barriers count from H₂ dissolved in the oxide, which could move that first error by 0.1 eV (6%) either way. Those are all in Si, SiGe, SiC or SiO₂, and no other material's, passivant's or step's energy was checked. In 162 cases drawn at random, a wider search from another seed found a top over 0.1 eV lower in r²SCAN for 11, by up to 1.05 eV (65% of its barrier). In 124 cases, VASP's r²SCAN barrier on the same structures differed by 0.01 eV on average (0.9%).", "notes": ["In HSE06 the program warned that the band's images may be in different electronic states.", "In HSE06 and r²SCAN an atom over 5 Å away moves by over 0.4 Å between the ends, so the energies may include a change in the stack itself.", "The two paths differ in whether Hf52–O143, Hf58–O159 and Hf63–O168 change, so some of the functionals' spread may come from that.", "In HSE06 and HISS the end has an electron in the stack's own bands, or on atoms further from the site. Its energy then may depend on this thin cell, so no barrier or reaction energy uses it.", "In r²SCAN the end has two electrons in the stack's own bands, or on atoms further from the site. Its energy then may depend on this thin cell, so no barrier or reaction energy uses it."], "conventions": "The reaction energy is the end's less the start's. Each is this route's own local minimum, with the reactants or the products side by side, and their lowest form can lie well under it. Atoms keep their numbers in the clean stack, but for added ones and the site's own H, which follow those, and z runs across the layers. Each near atom is given in one periodic image, so a bond may cross the cell's edge. An IAO charge is an atom's charge in our DFT code's intrinsic atomic orbitals. This thin cell's gap is wider than the bulk's, so it can hold a carrier on atoms that it would leave in a thick layer.", "bonds_in_HSE06": {"broken": ["Hf69–H199", "Hf73–H199"], "formed": ["Hf52–O143", "Hf58–O159", "Hf63–O168", "Hf77–O121", "Hf93–O130", "O183–H199"]}, "barrier_eV": {"HSE06": 2.55, "HISS": 2.74, "r²SCAN": 2.47}, "agreement_of_the_functionals": {"spread_of_the_barrier": "0.27 eV, or 11% of HSE06's barrier"}, "paths": {"HSE06": {"distance_along_it_angstrom": [0.0, 0.76, 1.68, 2.53, 3.26, 4.06, 4.98], "uncorrected_energy_eV": [0.0, 0.4, 2.55, 1.66, 1.18, 1.07, 1.05], "lengths_angstrom": {"Hf52–O143": [2.9, 2.93, 2.94, 2.94, 2.94, 2.73, 2.43], "Hf53–H199": [2.64, 2.21, 2.12, 2.62, 2.71, 2.72, 2.71], "Hf58–O159": [2.91, 2.97, 2.97, 2.95, 2.96, 2.8, 2.5], "Hf63–O168": [3.1, 3.16, 3.14, 3.12, 3.11, 2.95, 2.76], "Hf69–H199": [2.09, 2.34, 2.74, 3.08, 3.21, 3.19, 3.21], "Hf73–H199": [2.07, 2.55, 3.3, 4.01, 4.18, 4.18, 4.18], "Hf77–O121": [3.45, 3.4, 3.35, 3.21, 2.93, 2.47, 2.43], "Hf93–O130": [2.9, 2.87, 2.86, 2.77, 2.59, 2.4, 2.4], "O183–H199": [2.78, 2.34, 1.24, 0.97, 0.97, 0.97, 0.97]}}, "r²SCAN": {"distance_along_it_angstrom": [0.0, 0.07, 0.96, 1.77, 2.73, 3.58, 4.43], "uncorrected_energy_eV": [0.0, 0.0, 0.58, 2.47, 1.53, 1.24, 1.2], "lengths_angstrom": {"Hf53–H199": [2.63, 2.63, 2.17, 2.13, 2.65, 2.72, 2.71], "Hf69–H199": [2.09, 2.09, 2.37, 2.76, 3.11, 3.18, 3.21], "Hf73–H199": [2.07, 2.07, 2.69, 3.34, 4.07, 4.19, 4.19], "Hf77–O121": [3.41, 3.41, 3.29, 3.23, 2.99, 2.48, 2.41], "Hf93–O130": [2.94, 2.94, 2.9, 2.87, 2.78, 2.48, 2.44], "O183–H199": [2.78, 2.79, 2.22, 1.25, 0.98, 0.98, 0.98]}}}, "hydrogen's_vibrations_in_r²SCAN": {"moving_atoms_with_all_others_held": ["H199"], "harmonic_modes_per_cm": {"start": [703, 1173, 1222], "top": ["1431i", 744, 1314], "end": [397, 954, 3404]}, "zero_point_energy_to_add_eV": {"barrier": {"H": -0.064, "D": -0.046}, "reverse_barrier": {"H": -0.167, "D": -0.118}, "reaction_energy": {"H": 0.103, "D": 0.073}}}, "rates": {"about": "Estimates as (kT/h) exp(−barrier/kT), with any zero-point term above, and with no entropy or tunnelling. They are for atoms that already lie as at that end, so the supply of a reactant isn't in them. A barrier under 0.15 eV has none, nor has a path with no top between its ends, or an end that is held or that lies over a dip. The isotope ratio is from the harmonic partition functions of the modes above. An error of 0.1 eV is a factor of 18 at 125 °C, and of 6 at 400 °C.", "forward at 125 °C": {"log10_per_second": {"HSE06": -18.5, "HISS": -21.0, "r²SCAN": -17.5}, "spread_in_decades": 3.5, "rate_over_that_with_D_for_every_moving_H": 1.8}, "forward at 400 °C": {"log10_per_second": {"HSE06": -5.5, "HISS": -6.9, "r²SCAN": -4.9}, "spread_in_decades": 2.0, "rate_over_that_with_D_for_every_moving_H": 1.6}}, "electrons_in_HSE06": {"gap of monolayer MoS₂, eV": 2.12, "start": {"iao_charges": {"H199": -0.32, "Hf53": 1.58, "Hf73": 1.45, "Hf69": 1.48, "O183": -0.75}}, "top": {"iao_charges": {"H199": 0.1, "Hf53": 1.45, "Hf73": 1.32, "Hf69": 1.39, "O183": -0.78}, "localised orbitals over the valence edge of monolayer MoS₂": [{"eV": 2.01, "spin": "both", "filling": 1.0, "largest_shares": {"H199": 0.32, "Hf73": 0.12, "O183": 0.12, "Hf69": 0.08}}]}, "end": {"iao_charges": {"H199": 0.39, "Hf53": 1.62, "Hf73": 1.5, "Hf69": 1.53, "O183": -0.77}, "hirshfeld_spins": {"Mo48": 0.31, "Mo1": -0.29, "Mo45": -0.16, "Mo29": 0.16}}}, "ends_in_HSE06": {"start": [{"atom": "H199", "bonds_angstrom": {"Hf73": 2.069, "Hf69": 2.088}, "bond_angles_degrees": [103.8]}, {"atom": "Hf53", "bonds_angstrom": {"O183": 1.941, "O110": 1.981, "O120": 2.053, "O157": 2.143, "O155": 2.316, "O180": 2.756}}, {"atom": "Hf73", "bonds_angstrom": {"O105": 1.96, "O178": 1.993, "O170": 2.018, "H199": 2.069, "O157": 2.114, "O141": 2.267}}, {"atom": "Hf69", "bonds_angstrom": {"O160": 1.952, "O129": 2.016, "O190": 2.053, "H199": 2.088, "O178": 2.143, "O166": 2.233}}, {"atom": "O183", "bonds_angstrom": {"Hf53": 1.941, "Hf77": 1.995}, "bond_angles_degrees": [137.9]}], "end": [{"atom": "H199", "bonds_angstrom": {"O183": 0.974}}, {"atom": "Hf53", "bonds_angstrom": {"O157": 1.997, "O110": 2.0, "O183": 2.089, "O120": 2.117, "O155": 2.207, "O180": 2.38}}, {"atom": "Hf73", "bonds_angstrom": {"O178": 1.946, "O105": 1.96, "O170": 1.992, "O157": 2.064, "O141": 2.126}}, {"atom": "Hf69", "bonds_angstrom": {"O160": 1.936, "O190": 1.982, "O129": 1.994, "O178": 2.069, "O166": 2.112}}, {"atom": "O183", "bonds_angstrom": {"H199": 0.974, "Hf53": 2.089, "Hf77": 2.247}, "bond_angles_degrees": [102.0, 119.8, 127.8]}]}, "near_atoms_in_HSE06_angstrom": {"start": {"H199": [-0.02, -1.28, 0.57], "O183": [0.36, 1.41, -0.04], "Hf53": [1.85, 0.56, 0.86], "O160": [-2.44, -0.25, -0.59], "Hf69": [-2.03, -1.84, 0.46], "Hf77": [-1.29, 2.42, 0.45], "O110": [0.98, 0.4, 2.64], "O95": [-2.01, 0.99, 1.76], "O157": [2.37, -1.49, 1.25], "Hf73": [0.96, -3.05, 1.0], "S7": [-0.48, -0.85, -3.23], "O178": [-0.69, -3.43, -0.05], "O129": [-1.82, -2.1, 2.45], "O120": [2.55, 2.29, 1.72], "S21": [1.11, 1.91, -3.25], "O105": [0.81, -2.64, 2.91], "O155": [4.02, 0.7, 0.06], "O168": [-1.19, 3.3, 2.31], "Hf93": [2.07, -1.12, 3.56], "H191": [4.11, 1.26, -0.72], "O121": [1.62, 4.15, -0.24], "H194": [0.73, 4.32, -0.57], "Hf52": [-2.0, 1.78, 3.62], "O138": [-1.19, 4.34, -0.22], "Hf88": [1.88, 1.98, 3.74], "O180": [3.53, 0.42, 3.04], "O159": [-0.07, 2.04, 4.46], "O143": [-4.42, 2.01, 2.04], "O130": [-0.35, -1.52, 5.11], "Hf63": [-1.7, -5.06, 0.76], "Hf59": [4.7, 2.24, 1.74], "Hf58": [-0.35, 4.76, 3.46]}, "top, those over 0.1 Å from the start": {"H199": [0.0, 0.0, 0.0], "O183": [0.23, 1.22, -0.05], "Hf53": [1.89, 0.41, 0.87], "O157": [2.49, -1.52, 1.33], "O178": [-0.68, -3.33, 0.0], "O121": [1.53, 4.05, -0.21]}, "end, those over 0.1 Å from the start": {"H199": [-0.28, 0.35, -0.55], "O183": [0.29, 1.03, -0.16], "Hf53": [2.0, 0.46, 0.9], "O160": [-2.3, -0.3, -0.51], "Hf69": [-2.26, -1.97, 0.47], "Hf77": [-1.18, 2.63, 0.38], "O95": [-1.86, 1.13, 1.67], "O157": [2.11, -1.54, 0.94], "Hf73": [1.05, -3.31, 0.97], "O178": [-0.68, -3.26, 0.08], "O105": [0.84, -2.73, 2.83], "O168": [-1.32, 3.53, 2.17], "Hf93": [1.89, -1.16, 3.64], "O121": [1.0, 3.64, 0.05], "H194": [0.63, 4.23, -0.63], "Hf52": [-2.22, 1.86, 3.49], "O138": [-1.41, 4.48, -0.37], "Hf88": [1.77, 1.99, 3.73], "O180": [3.45, 0.36, 2.79], "O159": [-0.19, 2.3, 4.27], "O143": [-4.26, 1.97, 2.17], "O130": [-0.12, -1.51, 4.91], "Hf58": [-0.39, 4.69, 3.57]}}, "run_times": ["r²SCAN relaxation in our DFT code (198 atoms): 98 s on 16 vCPUs (AMD EPYC).", "r²SCAN single point with a search for lower states in our DFT code, 4 runs (198 atoms): 454 to 1,155 s each on 16 vCPUs (AMD EPYC, Intel Xeon 6975P-C).", "sketches of the reaction's routes from a model of springs: 4 s on 2 vCPUs (AMD EPYC).", "searches for saddles and their ends with a learned potential, and not DFT (198 atoms): 40 s on one shared H100.", "r²SCAN single point in our DFT code, 4 runs (198 atoms): 89 to 159 s each on 16 vCPUs (AMD EPYC, Intel Xeon).", "r²SCAN relaxation of a reaction's end in our DFT code, 4 runs (198 atoms): 270 to 689 s each on 16 vCPUs (AMD EPYC, AMD EPYC 9755, Intel Xeon).", "r²SCAN elastic band in our DFT code (198 atoms): 1,872 s on 16 vCPUs (AMD EPYC).", "HSE06 relaxation in our DFT code (198 atoms): 648 s on 16 vCPUs (AMD EPYC).", "HSE06 single point with a search for lower states in our DFT code (198 atoms): 58 s on one H200.", "HSE06 relaxation of a reaction's end in our DFT code, 2 runs (198 atoms): 694 to 993 s each on 16 vCPUs (Intel Xeon).", "HSE06 elastic band in our DFT code (198 atoms): 293 s on one H100.", "HSE06 single point with a search for lower states in our DFT code, 3 runs (198 atoms): 1,702 to 5,244 s each on 32 vCPUs (AMD EPYC, Intel Xeon).", "HISS single point with a search for lower states in our DFT code, 3 runs (198 atoms): 1,368 to 8,940 s each on 32 vCPUs (AMD EPYC, Intel Xeon).", "HISS single point with a search for lower states in our DFT code (198 atoms): 92 s on one H100.", "r²SCAN displacements of hydrogen in our DFT code, 3 runs (198 atoms): 241 to 437 s each on 16 vCPUs (AMD EPYC, Intel Xeon)."]}